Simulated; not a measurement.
{"formula": "Na2UW2O10", "space_group": "P-1", "property": "orbital make-up of the electronic states", "method": {"name": "r²SCAN, with Löwdin's projections of the states", "program": "our DFT code", "known_error": "In our tests on 61 crystals, our DFT code and VASP agreed within 0.05 eV on a centre and 1 point on a share nine times in ten, but another choice of orbitals often changes a share by 10 to 60% of itself, and typically moves a centre by 0.1 eV, or by 0.3 for an early metal's d and 0.7 for a metal's p."}, "notes": ["Our DFT code projects the states on free atoms' orbitals, made orthogonal by Löwdin's method, and our own script averages over energy, so counts and shares are approximate.", "A shell's centre is the mean energy of the middle 80% of its filled states, over all its element's atoms, and its marks are the means around their 10% and 90% points. Its count includes its share of the bonds, so a formally empty shell has one too.", "What a shell has below the lowest energy that is counted, as in the 2s bands of N, O and F, is left out, so its count can be short.", "Energies are from the valence-band top, and states are counted down to −12 eV. A shell may have gaps between its marks, so its centre is a mean and needn't be a level. Weight in a distant band can pull a mark far out, and the centre too.", "In reality the 5f states of U are much changed by spin–orbit coupling and by correlation, which are left out, so their figures are only a rough guide.", "The shares of the highest filled and the lowest empty state are means over any states that are degenerate with them. Those within 0.3 eV can differ, since a flatter band nearby can outweigh that state.", "The rest of the states lies in shells that aren't named, such as most elements' outer s, or in no orbital, as between the atoms. Most metals' empty p shells aren't projected on, so their neighbours' counts and shares take in part of that weight.", "The d shell of U is wide enough to take in part of the neighbours' states, so its weight in the filled states can be too high.", "These states are calculated without spin–orbit coupling, which would split W 5d.", "The remaining notes are on the crystal's structure and ground state.", "Where empty 5f levels set the gap, that in r²SCAN can be far narrower than a hybrid functional's, and we haven't tested it against measurement.", "With spin–orbit coupling a gap in r²SCAN is usually too narrow, so it needn't be nearer the real one than the gap without."], "structure": {"cell": {"a": 6.654, "b": 7.554, "c": 8.495, "alpha": 89.95, "beta": 86.31, "gamma": 73.35}, "sites": [["Na", "2i", 0.0888, 0.1058, 0.2991], ["Na", "2i", 0.1029, 0.5944, 0.3038], ["U", "2i", 0.4944, 0.2506, 0.52], ["W", "2i", 0.3322, 0.0449, 0.8639], ["W", "2i", 0.3348, 0.5427, 0.8629], ["O", "2i", 0.0716, 0.1237, 0.8169], ["O", "2i", 0.0762, 0.593, 0.811], ["O", "2i", 0.2094, 0.322, 0.4994], ["O", "2i", 0.2187, 0.8222, 0.467], ["O", "2i", 0.3241, 0.0686, 0.0746], ["O", "2i", 0.3249, 0.5186, 0.0732], ["O", "2i", 0.3437, 0.7904, 0.8597], ["O", "2i", 0.4028, 0.2746, 0.8152], ["O", "2i", 0.4845, 0.9848, 0.6505], ["O", "2i", 0.4895, 0.5219, 0.6504]], "relaxed_in": "r²SCAN", "starting_structure": "a measured one from the Crystallography Open Database"}, "values": {"filled_shells": {"U 6d": {"electrons_per_atom": 1.6, "centre_eV": -3.35, "lower_mark_eV": -4.9, "upper_mark_eV": -2.0}, "U 5f": {"electrons_per_atom": 2.5, "centre_eV": -1.77, "lower_mark_eV": -3.2, "upper_mark_eV": -0.4}, "W 5d": {"electrons_per_atom": 3.1, "centre_eV": -4.03, "lower_mark_eV": -5.5, "upper_mark_eV": -2.3}, "O 2p": {"electrons_per_atom": 4.7, "centre_eV": -2.29, "lower_mark_eV": -4.7, "upper_mark_eV": -0.6}}, "shares_within_0.3_eV_of_the_valence_band_top_percent": {"O 2p": 79, "U 5f": 14, "the rest": 6}, "shares_within_0.3_eV_of_the_conduction_band_bottom_percent": {"U 5f": 95, "O 2p": 3, "W 5d": 1, "the rest": 1}, "shares_of_the_highest_filled_state_percent": {"O 2p": 67, "U 5f": 24, "the rest": 9}, "shares_of_the_lowest_empty_state_percent": {"U 5f": 96, "W 5d": 2, "O 2p": 1}}, "ground_state": {"method": "r²SCAN", "program": "our DFT code", "energy_above_hull_meV_per_atom": 0, "magnetic_order": "none"}, "run_times": {"this_property": ["Our DFT code, r²SCAN single point with density of states (30 atoms, 48 k-points, 504-point k-mesh for the density of states): 99 s on 16 vCPUs (AMD EPYC)."]}}